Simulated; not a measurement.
{"formula": "Sr2IrO4", "space_group": "I4_1/acd", "property": "surface energy and work function", "of": {"face": "(1 0 1)", "termination": "O, with SrO at 0.64 Å and Ir at 1.05 Å beneath it as cut"}, "method": {"name": "r²SCAN on a slab", "program": "dft", "known_error": "In our r²SCAN tests on four faces of Fe and Ni, work functions were 0.25 to 1.0 eV too low, and Fe's mean surface energy matched measurement; other magnets' are untested."}, "notes": ["The slab was started in the crystal's magnetic order, and no other was tried at the face.", "The surface stress is rough: in our test on one face of a metal, it went from 0.8 to 1.9 N/m with the mesh and the thickness.", "The moments are sizes, for each element's outermost atoms, however deep those lie. Each is within a sphere whose radius is about 0.4 of its atom's shortest bond, so a change in that bond at the face changes the value by that alone.", "The cut isn't flat, but goes round some atoms.", "The cut breaks 13.8 Sr–O (2.48 to 2.74 Å) and 5.5 Ir–O (1.98 Å) bonds per nm², for the two new faces together.", "The slab is bare and stoichiometric. A learned potential (PET-OMat) chose its cut and starting positions, from which r²SCAN relaxed it. A reconstruction may have been missed, and no other thickness was tried.", "The values leave out spin–orbit coupling.", "The remaining notes are on the crystal's structure and ground state.", "Without a U, r²SCAN can turn an insulating oxide or halide with moments into a metal.", "The magnetic orders were compared without spin–orbit coupling, which is strong on Ir, and can change which is lowest.", "r²SCAN can give a metal moments that are too large, or that the real one lacks, and can choose the wrong order."], "caution": "Some of these results are doubtful; see the notes after them.", "structure": {"origin_choice": 2, "cell": {"a": 5.473, "c": 25.933}, "sites": [["Sr", "16d", 0, 0.25, 0.0503], ["Ir", "8a", 0, 0.25, 0.375], ["O", "16d", 0, 0.25, 0.2952], ["O", "16f", 0.1958, 0.4458, 0.125]], "relaxed_in": "r²SCAN", "starting_structure": "a measured one from the Crystallography Open Database", "slab": {"atoms": 56, "thickness_A": 10.7, "surface_cell": {"a": 5.47, "b": 13.53, "gamma": 101.7}}}, "values": {"surface_energy_J_per_m2": 1.17, "work_function_eV": null, "tensile_surface_stress_averaged_over_directions_N_per_m": 1.3, "outer_atoms_move_out_from_slab_middle_A": {"O": 0.12}, "moment_within_spheres_of_topmost_atoms_μB": {"Ir": 0.56}, "their_moment_within_spheres_in_the_crystal_μB": {"Ir": 0.47}}, "ground_state": {"method": "r²SCAN", "program": "dft", "energy_above_hull_meV_per_atom": 7, "magnetic_order": "ferromagnetic", "kind_of_order_is_decided_in_this_method": false}, "notes_on_the_results": {"notes": ["The crystal has next to no gap, but the slab has one of 0.23 eV, and its Fermi level is taken at the middle of that. So its levels are unreliable, and aren't given as values.", "The remaining notes are on the crystal's structure and ground state.", "The magnetic order is undecided, since the lowest states are too close to rank with confidence.", "The Ir ions lie on a symmetry axis and, by a rough count from the net moment, may have their d level partly filled. Uniform strains that split it led to no clearly lower state, but no run started from a Jahn–Teller distortion that alternates from ion to ion. So r²SCAN could have missed a gap that needs such a distortion, or an order of the orbitals or charges.", "The ground state's Fermi level lies about 0.7 eV below a gap of about 0.8 eV, with 4 holes between them for every 28 atoms.", "Spin–orbit coupling takes the ground state's largest spin moment from 0.45 to 0.09 μB."]}, "run_times": {"this_property": ["The learned potential PET-OMat, first guess at the structure, which DFT may not use (28 atoms): 11 s on 4 vCPUs (AMD EPYC).", "The learned potential PET-OMat, screening and relaxations of candidate slabs, 4 runs: from 92 s (at most 96 atoms, 1 face) to 6.3 min (at most 160 atoms, 7 faces) on 16 vCPUs (AMD EPYC), summing to 14 min.", "r²SCAN relaxation in a fixed cell, 5 runs (spin-polarised, cell with vacuum): from 3.3 min (28 atoms, 49 k-points, 5 steps) to 2.1 h (84 atoms, 21 k-points, 9 steps) on 16 vCPUs, summing to 4.5 h.", "r²SCAN single point, 5 runs (spin-polarised): from 2.1 min (28 atoms, 500 k-points) to 10 min (56 atoms, 40 k-points, cell with vacuum) on 16 vCPUs, summing to 28 min.", "r²SCAN single point, 2 runs (84 atoms, 40 k-points, spin-polarised, cell with vacuum): 19 to 24 min each on 32 vCPUs.", "r²SCAN single point with band energies (56 atoms, 40 k-points, bands at 22 k-points, spin-polarised, cell with vacuum): 16 min on 16 vCPUs (AMD EPYC).", "Together these used 111 vCPU-hours.", "These runs were for 4 cuts of its faces together."]}}